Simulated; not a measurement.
{"formula": "Sn5Se4S", "space_group": "I4/mmm", "property": "orbital make-up of the electronic states", "method": {"name": "r²SCAN+rVV10, with Löwdin's projections of the states", "program": "our DFT code", "known_error": "In our tests on 61 crystals, our DFT code and VASP agreed within 0.05 eV on a centre and 1 point on a share nine times in ten, but another choice of orbitals often changes a share by 10 to 60% of itself, and typically moves a centre by 0.1 eV, or by 0.3 for an early metal's d and 0.7 for a metal's p."}, "notes": ["Our DFT code projects the states on free atoms' orbitals, made orthogonal by Löwdin's method, and our own script averages over energy, so counts and shares are approximate.", "A shell's centre is the mean energy of the middle 80% of its filled states, over all its element's atoms, and its marks are the means around their 10% and 90% points. Its count includes its share of the bonds, so a formally empty shell has one too.", "Energies are from the Fermi level, and states are counted down to −17 eV. A shell may have gaps between its marks, so its centre is a mean and needn't be a level. Weight in a distant band can pull a mark far out, and the centre too.", "Densities of states are of both spins, and are converged to about 5%, except beside narrow peaks and in dips. Those at the Fermi level are averaged over about 0.1 eV, so beside a steep edge they take in its tail.", "The rest of the states lies in shells that aren't named, such as most elements' outer s, or in no orbital, as between the atoms.", "These states are calculated without spin–orbit coupling, which would split Se 4p and Sn 5p.", "The remaining notes are on the crystal's structure and ground state.", "The ground state's two gaps alone don't show whether spin–orbit coupling has inverted the bands."], "caution": "The crystal's structure or ground state is in some doubt; see the notes after the results.", "values": {"filled_shells": {"Sn 5s": {"electrons_per_atom": 1.9, "centre_eV": -6.41, "lower_mark_eV": -9.4, "upper_mark_eV": -1.3}, "Sn 5p": {"electrons_per_atom": 1.7, "centre_eV": null, "lower_mark_eV": null, "upper_mark_eV": -1.6}, "Se 4p": {"electrons_per_atom": 4.5, "centre_eV": -3.74, "lower_mark_eV": -7.2, "upper_mark_eV": -1.4}, "S 3p": {"electrons_per_atom": 4.6, "centre_eV": -3.82, "lower_mark_eV": -7.0, "upper_mark_eV": -1.7}}, "states_at_the_fermi_level_per_eV_per_atom": 0.013, "mean_states_per_eV_per_atom_in_ranges_from_the_fermi_level": {"−1.5 to 0 eV": 0.31, "−0.3 to 0 eV": 0.032, "0 to 0.3 eV": 0.039, "0 to 1.5 eV": 0.37}, "shares_at_the_fermi_level_percent": {"Sn 5p": 58, "Se 4p": 13, "Sn 5s": 9, "S 3p": 2, "the rest": 17}, "states_at_the_fermi_level_per_eV_per_atom_of_its_element": {"Sn 5s": 0.002, "Sn 5p": 0.015, "Se 4p": 0.004, "S 3p": 0.003}}, "structure": {"cell": {"a": 4.206, "c": 29.715}, "sites": [["Sn", "2a", 0, 0, 0], ["Sn", "4e", 0, 0, 0.2003], ["Sn", "4e", 0, 0, 0.4028], ["Se", "4e", 0, 0, 0.0994], ["Se", "4e", 0, 0, 0.3006], ["S", "2b", 0, 0, 0.5]], "relaxed_in": "r²SCAN+rVV10", "starting_structure": "a calculated one from the Alexandria database"}, "ground_state": {"method": "r²SCAN+rVV10", "program": "our DFT code", "energy_above_hull_meV_per_atom": 58, "magnetic_order": "none"}, "notes_on_the_results": {"notes": ["Part of Sn 5p lies far down, among the s bands, which pull its lower mark down to −13.3 eV, and can pull its centre too, which comes out at −4.89 eV, so neither is given as a value.", "Within 1.5 eV of the Fermi level the density of states, per eV and atom and averaged over about 0.1 eV, is highest (0.72) at +1.40 eV. Within 1.5 eV of the Fermi level it is lowest (0.008) at −0.05 eV.", "The remaining notes are on the crystal's structure and ground state.", "The ground state's bands, in r²SCAN+rVV10, touch or overlap only slightly, and that functional can close a real gap."]}, "run_times": {"this_property": ["Our DFT code, r²SCAN+rVV10 single point with density of states (10 atoms, 7×7×7 k-mesh, 16×16×16 k-mesh for the density of states): 38 s on 16 vCPUs (AMD EPYC)."]}}